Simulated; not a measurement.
{"formula": "AlPO4", "space_group": "P6_222", "property": "phonon spectrum", "method": {"name": "harmonic phonons by finite displacements in r²SCAN", "program": "Our DFT code for the forces and phonopy 4.13 for the interpolation, with our own scripts for the force constants and sums", "known_error": "In our tests of r²SCAN, 11 of 136 crystals with a measured structure had an imaginary mode, and in 7 crystals whose lowest mode was at 20i to 73i cm⁻¹, VASP's lay within 9 cm⁻¹ of it."}, "notes": ["The force constants are from frozen waves at 8 distinct wavevectors, on a superlattice that is at least 17 Å across.", "The LO–TO splitting is from Born charges and ε∞ found by perturbation theory in our DFT code with r²SCAN.", "The optical frequencies at Γ are without the shift of the longitudinal modes.", "The zone's boundary is listed only where a wave doubles the cell.", "The dispersion's lines are in the reciprocal axes of the conventional cell, and run from Γ up to the wave that doubles the primitive cell. A point with * is interpolated, which is least sure for the lowest branches, and can make a real mode imaginary. At ζ = 0 the longitudinal modes have their shift for that direction.", "A negative frequency is an imaginary one.", "The remaining notes are on the crystal's structure and ground state.", "A real form can lie above another if it is made at high pressure or temperature. DFT can also misrank two forms, as r²SCAN puts rutile above anatase, and hcp Co above bcc.", "The gap in r²SCAN is typically 20 to 30% too narrow, by our tests."], "caution": "Some of these results are doubtful; see the notes after them.", "values": {"has_imaginary_modes": true, "most_imaginary_frequency_cm-1": -75, "most_imaginary_at": "Γ", "highest_frequency_cm-1": 1275, "optical_frequencies_at_gamma_cm-1": [-75, -64, -64, -19, 58, 58, 151, 163, 163, 165, 165, 170, 264, 270, 270, 355, 391, 393, 393, 394, 394, 418, 418, 427, 441, 452, 465, 465, 537, 537, 641, 641, 674, 674, 697, 700, 729, 749, 749, 1123, 1124, 1124, 1129, 1139, 1139, 1139, 1159, 1178, 1178, 1264, 1264], "highest_longitudinal_frequency_at_gamma_cm-1": 1272, "frequencies_at_zone_boundary_cm-1": {"A": [-72, -72, -60, -42, -18, -18, 77, 85, 114, 114, 136, 136, 175, 182, 182, 235, 235, 340, 361, 371, 371, 394, 394, 404, 415, 434, 434, 457, 457, 468, 520, 520, 555, 609, 669, 684, 684, 687, 687, 738, 738, 753, 1124, 1124, 1125, 1139, 1139, 1139, 1165, 1165, 1185, 1260, 1270, 1270], "M": [-60, -36, 17, 20, 85, 99, 121, 137, 145, 151, 172, 195, 203, 209, 231, 246, 258, 344, 348, 354, 369, 374, 374, 398, 408, 424, 437, 450, 456, 460, 488, 493, 551, 609, 642, 647, 683, 713, 718, 729, 743, 765, 1125, 1129, 1130, 1134, 1136, 1149, 1172, 1178, 1185, 1227, 1246, 1274], "L": [-55, -52, 63, 69, 80, 90, 115, 116, 134, 147, 195, 196, 200, 210, 227, 238, 297, 298, 337, 357, 368, 373, 401, 404, 409, 423, 440, 444, 458, 458, 485, 494, 558, 598, 622, 675, 690, 700, 716, 732, 741, 766, 1125, 1129, 1130, 1135, 1136, 1148, 1172, 1178, 1186, 1226, 1248, 1273]}, "dispersion_cm-1": {"(ζ, 0, 0)": {"ζ = 0": [-75, -64, -64, -19, 0, 0, 0, 58, 58, 151, 163, 163, 165, 170, 172, 264, 270, 270, 355, 391, 393, 393, 394, 417, 418, 418, 427, 441, 452, 465, 511, 537, 537, 641, 641, 674, 688, 697, 700, 729, 749, 751, 1123, 1124, 1129, 1134, 1139, 1139, 1159, 1178, 1178, 1264, 1264, 1268], "ζ = 1/4*": [-51, -49, -26, 53, 85, 86, 106, 118, 130, 138, 142, 146, 181, 191, 206, 225, 258, 329, 350, 373, 376, 384, 397, 400, 424, 429, 430, 441, 455, 459, 498, 506, 545, 621, 641, 668, 681, 704, 707, 742, 747, 752, 1125, 1126, 1129, 1136, 1138, 1144, 1169, 1176, 1181, 1242, 1251, 1275], "ζ = 1/2": [-60, -36, 17, 20, 85, 99, 121, 137, 145, 151, 172, 195, 203, 209, 231, 246, 258, 344, 348, 354, 369, 374, 374, 398, 408, 424, 437, 450, 456, 460, 488, 493, 551, 609, 642, 647, 683, 713, 718, 729, 743, 765, 1125, 1129, 1130, 1134, 1136, 1149, 1172, 1178, 1185, 1227, 1246, 1274]}, "(ζ, ζ, 0)": {"ζ = 0": [-75, -64, -64, -19, 0, 0, 0, 58, 58, 151, 163, 163, 165, 170, 172, 264, 270, 270, 355, 391, 393, 393, 394, 417, 418, 418, 427, 441, 452, 465, 511, 537, 537, 641, 641, 674, 688, 697, 700, 729, 749, 751, 1123, 1124, 1129, 1134, 1139, 1139, 1159, 1178, 1178, 1264, 1264, 1268], "ζ = 1/3": [-24, 25, 62, 62, 109, 109, 144, 144, 155, 168, 168, 186, 186, 186, 214, 258, 292, 292, 329, 363, 363, 367, 406, 406, 422, 422, 430, 452, 452, 459, 500, 525, 525, 593, 593, 698, 698, 699, 716, 723, 754, 754, 1127, 1128, 1128, 1130, 1144, 1144, 1172, 1182, 1182, 1243, 1254, 1254], "ζ = 1/2": [-60, -36, 17, 20, 85, 99, 121, 137, 145, 151, 172, 195, 203, 209, 231, 246, 258, 344, 348, 354, 369, 374, 374, 398, 408, 424, 437, 450, 456, 460, 488, 493, 551, 609, 642, 647, 683, 713, 718, 729, 743, 765, 1125, 1129, 1130, 1134, 1136, 1149, 1172, 1178, 1185, 1227, 1246, 1274]}, "(0, 0, ζ)": {"ζ = 0": [-75, -64, -64, -19, 0, 0, 0, 58, 58, 156, 163, 163, 165, 165, 170, 264, 270, 270, 355, 391, 393, 393, 394, 394, 418, 418, 441, 452, 465, 465, 515, 537, 537, 641, 641, 674, 674, 697, 702, 729, 749, 749, 1123, 1124, 1124, 1139, 1139, 1139, 1159, 1178, 1178, 1264, 1264, 1272], "ζ = 1/4*": [-74, -68, -61, -34, -19, -14, 50, 62, 99, 122, 146, 161, 162, 172, 204, 222, 257, 313, 360, 379, 384, 392, 396, 401, 415, 426, 439, 453, 461, 467, 516, 527, 549, 619, 664, 670, 680, 694, 697, 732, 744, 752, 1123, 1124, 1125, 1139, 1139, 1139, 1161, 1172, 1183, 1261, 1267, 1272], "ζ = 1/2": [-72, -72, -60, -42, -18, -18, 77, 85, 114, 114, 136, 136, 175, 182, 182, 235, 235, 340, 361, 371, 371, 394, 394, 404, 415, 434, 434, 457, 457, 468, 520, 520, 555, 609, 669, 684, 684, 687, 687, 738, 738, 753, 1124, 1124, 1125, 1139, 1139, 1139, 1165, 1165, 1185, 1260, 1270, 1270]}}, "density_of_states": {"bin_width_cm-1": 100, "percent_of_modes": [8, 14, 7, 11, 15, 5, 7, 8, 0, 0, 0, 17, 6], "percent_imaginary": 3.4}, "mean_frequency_cm-1": null, "zero_point_energy_meV_per_atom": null, "vibrational_entropy_J_per_K_mol_atoms": null, "isochoric_heat_capacity_J_per_K_mol_atoms": null}, "structure": {"cell": {"a": 5.122, "c": 11.27}, "sites": [["Al", "3c", 0.5, 0, 0], ["P", "3d", 0.5, 0, 0.5], ["O", "12k", 0.1939, 0.4203, 0.2441]], "relaxed_in": "r²SCAN", "starting_structure": "a measured one from the Crystallography Open Database"}, "ground_state": {"method": "r²SCAN", "program": "our DFT code", "energy_above_hull_meV_per_atom": 14, "magnetic_order": "none"}, "notes_on_the_results": {"notes": ["There are imaginary modes at 7 of the 8 wavevectors that were calculated. The lowest calculated mode is 75i cm⁻¹ at Γ. It has 90% of its kinetic energy on O. O moves furthest. So the crystal would distort at 0 K, unless zero-point motion prevents it. Heat can make such a structure stable, which harmonic phonons can't show.", "The sums over the modes don't count as values, since they need every mode to be real. With every imaginary mode, which is 3.4% of all, taken as a real one of the same size, the sums over the zone give a mean frequency of 544 cm⁻¹, a zero-point energy of 101.2 meV per atom, and at 298 K an entropy of 17.2 and a heat capacity of 15.2 J/(K·mol of atoms). The lowest gap in the spectrum runs from 468 to 485 cm⁻¹.", "The remaining notes are on the crystal's structure and ground state.", "Its volume ends 5% larger than in the measured structure from which it began, which is beyond the usual error.", "The crystal lies 14 meV per atom above another structure of this formula, a measured one (COD 9010367) in space group P3_121."]}, "run_times": {"this_property": ["Our DFT code, r²SCAN single point (18 atoms, 72 k-points): 16 s on 4 vCPUs (AMD EPYC).", "Our DFT code, r²SCAN single point, 15 runs: from 8 s (18 atoms, 72 k-points) to 19 s (36 atoms, 36 k-points) on 16 vCPUs (AMD EPYC), summing to 2.7 min.", "Our DFT code, r²SCAN single point, 72 runs: from 10 s (36 atoms, 36 k-points) to 44 s (108 atoms, 12 k-points) on 16 vCPUs (AMD EPYC), summing to 30 min.", "Our DFT code, r²SCAN DFPT permittivity and Born charges with their ground state (18 atoms, 50 k-points, further k-points of its own for the field's response): 10 s on 16 vCPUs (AMD EPYC).", "phonopy, phonon spectrum and thermal properties from given force constants (18 atoms): 4 s on 4 vCPUs (AMD EPYC).", "phonopy, phonon density of states from given force constants (18 atoms): 2 s on 4 vCPUs (AMD EPYC).", "phonopy, phonon dispersion from given force constants (18 atoms): 2 s on 4 vCPUs (AMD EPYC).", "Together these used 8.7 vCPU-hours."]}}